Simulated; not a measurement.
{"formula": "DyCo4B4", "space_group": "P4_2/nmc", "property": "magnetic ground state among collinear orders", "method": {"name": "r²SCAN", "program": "our DFT code", "known_error": "On metals of V to Ni other than oxides and halides in our tests, it told rightly whether a magnet has a net moment or is an antiferromagnet in 82 of 96, made strong magnets' net moments 14% too large on average, and gave moments to 13 of 22 that have no magnetic order. Its competing phases and elements may have used one too. Put on one zero, their energies agreed within 0.13 meV per atom in nine of ten, but about one magnetic run in fifty ended in another state."}, "notes": ["The moments are spins alone, and a site's is that within a sphere whose radius is about 0.4 of its atom's shortest bond.", "A real form can lie above another if it is made at high pressure or temperature. DFT can also misrank two forms, as r²SCAN puts rutile above anatase, and hcp Co above bcc.", "Dy is calculated as trivalent, with its 4f electrons held in the core, so their moment and levels are left out. Its PAW file is pslibrary's, regenerated with an added f projector that was set by agreement with VASP.", "r²SCAN puts the magnetic metals Cr, Fe and Co too low in energy beside many of their compounds, so one that has been made can seem unstable, most of all where that element is among its competing phases.", "r²SCAN can give a metal moments that are too large, or that the real one lacks, and can choose the wrong order."], "caution": "Some of these results are doubtful; see the notes after them.", "values": {"magnetic_order_without_4f_moments": "antiferromagnetic", "kind_of_order_is_decided_in_this_method": false, "net_moment_without_4f_moments_μB_per_formula_unit": 0.0, "site_moments_without_4f_moments_μB": {"Co": [0.78, -0.78, 0.64, -0.64, 0.59, -0.59]}, "list_of_orders": [{"order": "parallel spins", "energy_meV_per_magnetic_atom": 0}, {"order": "spins opposed in none of the Co–Co pairs at 2.45 Å, none at 2.53 Å, all at 2.55 Å, half at 2.97 Å and all at 5.36 Å", "energy_meV_per_magnetic_atom": 0.1}, {"order": "the ground state's order (spins opposed in none of the Co–Co pairs at 2.45 Å, none at 2.53 Å, half at 2.55 Å, half at 2.97 Å and all at 5.36 Å)", "energy_meV_per_magnetic_atom": 1.3}, {"order": "spins opposed in none of the Co–Co pairs at 2.45 Å, none at 2.53 Å, all at 2.55 Å, half at 2.97 Å and none at 5.36 Å", "energy_meV_per_magnetic_atom": 9.3}, {"order": "spins opposed in all of the Co–Co pairs at 2.45 Å, half at 2.53 Å, all at 2.55 Å, none at 2.97 Å and half at 5.36 Å", "energy_meV_per_magnetic_atom": 25}]}, "structure": {"origin_choice": 2, "cell": {"a": 4.99, "c": 6.92}, "sites": [["Dy", "2a", 0.75, 0.25, 0.75], ["Co", "8g", 0.25, 0.5043, 0.6156], ["B", "8g", 0.25, 0.0744, 0.9097]], "relaxed_in": "r²SCAN", "starting_structure": "a calculated one from the Materials Project"}, "ground_state": {"method": "r²SCAN", "program": "our DFT code", "energy_above_hull_meV_per_atom": 11}, "notes_on_the_results": {"notes": ["By their coarse meshes of k-points, the list's energies can be several meV off.", "The crystal lies 11 meV per atom above another structure of this formula, one built by analogy with a form of SmCo₄B₄, in space group P4_2/n.", "The magnetic order is undecided, since the lowest states are too close to rank with confidence. One of them has a net moment of 2.6 μB per formula unit, and the values are for another. Spins are parallel out to 2.45 Å, and opposed in 1/6 of the Co–Co pairs at 2.54 Å and in half at 2.96 Å.", "This is the lowest state found from 17 collinear starts. The list's distances and energies, per Co, are from rougher runs with fewer k-points, on the structure relaxed from parallel spins. With the two compared states relaxed and with the full k-points, this state lies 1.9 meV per Co below parallel spins. The list leaves out further states, from +16.9 up.", "In its magnetic order, a distortion strains the crystal by up to 0.5% and shifts atoms by up to 0.05 Å, which is averaged out in the structure that is given."]}}